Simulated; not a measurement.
{"formula": "Th2CH", "space_group": "P3m1", "property": "plasma frequency and Fermi velocity", "method": {"name": "r²SCAN", "program": "The DFT code and BoltzTraP2 26.3.1", "known_error": "In our tests on 28 metals, its plasma frequencies missed the measured ones by 13% in the median and were mostly too high, most of all in the magnets Fe and FeSn, at 1.7 and 2.6 times the measured."}, "notes": ["BoltzTraP2 interpolated the bands from 352 irreducible k-points. The sums over the Fermi surface are at 300 K, without spin–orbit coupling. The plasma frequency is Drude's, unscreened. All electrons are taken to have one mean free path λ, which isn't calculated. Correlations that make electrons heavier are left out.", "These are the figures of the magnetic order that is given, and can change much with that order."], "structure": {"cell": {"a": 3.77, "c": 6.292}, "sites": [["Th", "1a", 0, 0, 0], ["Th", "1b", "1/3", "2/3", 0.464], ["C", "1c", "2/3", "1/3", 0.2327], ["H", "1a", 0, 0, 0.6174]], "relaxed_in": "r²SCAN", "starting_structure": "a calculated one, made by putting other elements into a structure from the Materials Project or the Crystallography Open Database and relaxing it with the learned potential PET-OMat"}, "values": {"plasma_frequency_eV": 3.01, "rms_fermi_velocity_1e5_m_per_s": 4.11, "resistivity_times_mean_free_path_1e-16_ohm_m2": 23.5, "lowest_plasma_frequency_eV": 2.97, "highest_plasma_frequency_eV": 3.1, "resistivity_times_mean_free_path_along_best_axis_1e-16_ohm_m2": 21.9, "resistivity_times_mean_free_path_along_worst_axis_1e-16_ohm_m2": 24.3}, "ground_state": {"method": "r²SCAN", "program": "dft", "energy_above_hull_meV_per_atom": 16, "magnetic_order": "antiferromagnetic"}, "notes_on_the_results": {"notes": ["The plasma frequency is 2.97 eV in the ab plane and 3.10 along c, with a root mean square of 3.01. On their own k-mesh, these sums have 0.40 states per eV and atom at the Fermi level.", "The resistivity times λ is 24.3 × 10⁻¹⁶ Ω m² in the ab plane and 21.9 along c, with a harmonic mean of 23.5.", "The remaining notes are on the crystal's structure and ground state.", "Each spin is spread over several atoms or lies between them. The spin density's absolute value adds up to 0.75 μB per formula unit, and the moments within atomic spheres, without their signs, to 0.11. The state that counts as parallel spins has a net moment of 0.72 μB per formula unit. DFT often gives a metal weak moments that the real one lacks, so this one's may not be real."]}, "run_times": {"this_property": ["r²SCAN single point with band energies, 3 runs (8 atoms, 1,800 k-points, spin-polarised): from 75 s (bands at 352 k-points) to 2.0 min (bands at 137 k-points) on 16 vCPUs (Intel Xeon), summing to 4.7 min.", "BoltzTraP2, band interpolation and Boltzmann transport, 2 runs (8 atoms, 8 bands): 6 s (137 irreducible k-points) and 6 s (352 irreducible k-points) on 16 vCPUs (Intel Xeon).", "Together these used 78 vCPU-minutes."]}}